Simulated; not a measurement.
{"film": "amorphous In–Ga–Zn oxide (In:Ga:Zn = 1:1:2)", "defect": "two H in an oxygen vacancy", "method": "Plane-wave PAW DFT in VASP 6.6.1, with the potentials In_d, Ga_d_GW, Zn, O and H, at 450 eV, in a periodic amorphous cell of about 72 metal atoms, made self-consistent at the one k-point (¼, ¼, ¼). Each run begins with a rough one in PBEsol, which in a charged cell gives a BRMIX warning, as it starts from neutral atoms. Every run is a single point at a structure that r²SCAN relaxed in our DFT code, in a cell that a learned potential had quenched. A defect's structure is a minimum from a search about one site. It needn't be the lowest there, nor its charge the stable one. The cell has one defect for about 100 O, and a uniform background cancels any charge. Its O are matched to the perfect film's by the least movement, which also names any vacant site, and a distance from the defect is from the nearest of that site and its H. r²SCAN and LAK are meta-GGAs, and HSE06 is a screened hybrid. A shift is a core electron's binding energy, as XPS sees it, less its element's mean in the perfect cell. An initial-state shift has no hole, and is that of the depth of r²SCAN's 1s level, for the metals too. A shift with the hole comes from the cost in total energy of taking an electron from one atom's O 1s, In 3d, Ga 2p or Zn 2p shell and out of the cell, while the valence electrons relax, without spin, and the atoms and the other core electrons are held. That cost less the 1s level's depth is set against its mean over eight O, or two atoms of that metal, drawn at random from the perfect cell, and the difference is added to the initial-state shift. A defect's cell is aligned with the perfect one on the levels of the half of the atoms that lie furthest from the defect. The atoms described are any hydroxyl's O, the nearest metal to any H on metal and, where electrons are trapped, the nearby metal or pair of metals whose spheres gain most s electrons in r²SCAN. Beside an H, those must also match the metals that hold the electrons in our DFT code. If that leaves no O or no metal, the most changed one is added, which is that within 4 Å whose 1s level the defect moves most, up or down. In, Ga and Zn count as bonded to O within 2.65, 2.35 and 2.5 Å, and to H within 2.45, 2.2 and 2.25, and H to O within 1.3.", "film's_making": "The film is modelled by 8 cubic, periodic and stoichiometric cells of 162 atoms, with no surface and no hydrogen of their own. A learned potential cooled each from a melt, at 30 K/ps from 1,900 to 700 K, at no pressure. Most compositions were cooled more slowly, but those like this one then tend to crystallise. r²SCAN relaxed the cells to zero pressure, though a cube keeps a shear stress of about 1 GPa, and aged them: it put a vacancy (neutral, and +2) or a proton at each O, or a hydride beside each metal atom, relaxed, undid that and relaxed again, and kept any form that was over 0.04 eV lower with no O–O or metal–metal bond. A wider search can still find lower ones. A sputtered or ALD film isn't made so, and its structure may differ.", "known_errors": "An initial-state shift can have the wrong sign beside a defect: in our first 450 or so defects, r²SCAN's hole added 0.4 to 1.0 eV at a hydroxyl, and took 0.3 to 1.0 eV from a metal with trapped electrons, 0.2 ± 0.1 from a hydride's metal and 0.1 ± 0.2 from an O beside a vacancy. Beside a charged defect that was alone, with no free carriers, the shifts would be roughly 0.2 eV higher for each positive charge and lower for each negative one, which can be 100% of them, and that isn't added. The few drawn atoms leave the zero of the shifts with a hole unsure by about 0.04 eV, or 8% of a shift of 0.5 eV. In five defects' cells, a cutoff of 600 eV or four k-points moved r²SCAN's shifts by at most 0.01 eV, or 2% of their mean size. Between gases, such shifts were within about 5% of those of PySCF with all electrons, though each metal had only two or three gases. No larger cell was tried, and no second code has repeated a film.", "lab_check": "Against hydroxyls' measured O 1s shifts in eight crystalline hydroxides and oxyhydroxides, r²SCAN's were 14% (0.16 eV) off on average, mostly too small, which passes our bar of 25%. LAK's and HSE06's were 12% off. In amorphous InGaZnO₄, ZnGa₂O₄ and ZnAl₂O₄, seven separations of O 1s from a metal's line, less the same in that metal's own oxide, were 92% (0.23 eV) off in r²SCAN, which misses that bar, though the sources themselves scatter by 0.1 to 0.3 eV. The shifts of metal–metal bonds in GaSe and InSe had the right sign and were 33% too small, but are too few for a test. No shift at a vacancy or a hydride was checked.", "series": "XPS shifts: pairs of H in oxygen vacancies in amorphous In–Ga–Zn oxide (In:Ga:Zn = 1:1:2)", "cell": {"name": "cell 5, site 81", "atoms_with_no_defect": "In18 Ga18 Zn36 O90", "side_Å": 12.83, "film's_density_g/cm³": 5.67}, "charge": "0", "hydrogen_is": "two H on metals", "metals_about_the_vacant_site_in_the_perfect_film": "InGaZn2", "atoms_within_4_Å_of_the_defect_or_described_below,_by_their_numbers_in_this_cell,_xyz_in_Å": "the vacant site: -1.53 0.53 -0.53; H 161: 0.00 0.00 0.00; H 162: -2.06 0.26 -1.06; Zn 65: -3.38 1.12 -1.38; Zn 38: -2.34 -1.39 -0.91; In 10: 0.23 0.97 -1.49; Zn 56: 0.63 -0.77 1.71; O 153: -0.47 2.77 -0.31; Ga 18: -1.11 2.14 1.33; Zn 42: 0.76 -2.05 -1.20; O 91: -0.82 0.57 2.29; O 77: 1.71 -0.58 -1.91; O 150: 0.69 -2.54 0.75; O 81: 2.40 0.10 1.34; O 72: -1.00 -2.20 -2.09; O 93: -2.14 -1.83 0.98; O 85: -2.77 2.78 0.91; O 137: -2.71 2.91 -2.20; O 84: -0.52 1.20 -3.41; O 143: -4.03 0.76 -3.31; O 159: -4.85 1.12 -0.22; O 156: -3.94 -2.13 -1.69; O 73: 2.02 2.10 -1.48; In 2: 3.25 0.31 -0.71; Zn 70: -2.64 -0.71 2.42; Zn 54: -4.94 -0.86 -2.76; Ga 19: -1.03 -3.29 1.00; Ga 28: -1.44 2.77 -3.54; In 6: -2.24 4.18 -0.60; Zn 40: 1.39 3.57 -0.33; Zn 53: -1.09 -2.03 -4.06", "atoms": [{"line": "O 1s of atom 150", "is": "the most changed O within 4 Å", "neighbours_(and_how_many_O_each_metal_has)": "Ga at 1.89 Å (4 O), Zn at 2.01 Å (4 O), Zn at 2.02 Å (4 O), Zn at 2.20 Å (4 O)", "from_the_defect_Å": 2.74, "in_the_perfect_film": "Ga at 1.84 Å (4 O), Zn at 1.91 Å (4 O), Zn at 1.93 Å (4 O)", "moved_from_there_Å": 0.6, "initial-state_shift_in_r²SCAN_eV": 0.33, "of_which_the_change_from_the_perfect_film_eV": 0.57, "shift_with_the_hole_eV": {"r²SCAN": 0.18, "LAK": 0.16, "HSE06": 0.16}}, {"line": "In 3d of atom 10", "is": "the nearest metal to an H on metal", "neighbours": "O at 2.07, 2.11, 2.19 and 2.26 Å; H at 1.80 and 2.44 Å; nearest metal Zn at 3.07 Å", "from_the_defect_Å": 1.8, "in_the_perfect_film": "O at 2.07, 2.10, 2.12, 2.14 and 2.27 Å; nearest metal Zn at 3.08 Å", "moved_from_there_Å": 0.19, "initial-state_shift_in_r²SCAN_eV": 0.35, "of_which_the_change_from_the_perfect_film_eV": 0.06, "shift_with_the_hole_eV": {"r²SCAN": 0.12, "LAK": 0.14, "HSE06": 0.14}}, {"line": "Zn 2p of atom 65", "is": "the nearest metal to an H on metal", "neighbours": "O at 1.88, 2.06 and 2.07 Å; H at 1.61 Å; nearest metal Zn at 2.76 Å", "from_the_defect_Å": 1.61, "in_the_perfect_film": "O at 1.90, 2.00, 2.06 and 2.09 Å; nearest metal Zn at 2.83 Å", "moved_from_there_Å": 0.23, "initial-state_shift_in_r²SCAN_eV": 0.67, "of_which_the_change_from_the_perfect_film_eV": 0.48, "shift_with_the_hole_eV": {"r²SCAN": 0.21, "LAK": 0.17, "HSE06": 0.17}}], "other_atoms_within_4_Å": {"columns": "the atom (and its neighbours), its distance from the defect in Å, its initial-state shift in r²SCAN, and the change in that from the perfect film, in eV", "rows": ["Zn 38 (3 O and 1 H, was 4 O) 1.68 0.39 0.30", "Zn 56 (4 O and 1 H, was 4 O) 1.97 0.35 0.52", "O 153 (In2GaZn) 2.49 0.43 0.28", "Ga 18 (4 O, was 5 O) 2.49 0.55 0.13", "Zn 42 (4 O) 2.49 -0.11 0.22", "O 91 (InGaZn2) 2.50 0.87 0.14", "O 77 (In3Zn) 2.63 0.10 -0.24", "O 81 (In2Zn2, was In2Zn) 2.75 0.11 0.25", "O 72 (Zn4) 2.87 -0.15 0.23", "O 93 (GaZn2, was GaZn3) 2.87 0.18 -0.22", "O 85 (In2GaZn) 2.94 -0.12 0.04", "O 137 (In2GaZn) 2.96 0.54 0.10", "O 84 (InGaZn) 2.97 0.32 0.17", "O 143 (InZn3) 3.03 -0.27 0.01", "O 159 (InZn2) 3.04 -0.84 -0.09", "O 156 (Zn4) 3.10 0.18 0.13", "O 73 (In2Zn2) 3.27 -0.26 0.02", "In 2 (5 O, was 6 O) 3.34 0.00 0.11", "Zn 70 (4 O) 3.39 0.30 0.17", "Zn 54 (4 O) 3.52 -0.04 0.17", "Ga 19 (4 O) 3.59 0.20 0.01", "Ga 28 (4 O) 3.59 0.12 0.08", "In 6 (6 O) 3.72 -0.14 0.01", "Zn 40 (4 O) 3.84 -0.25 0.19", "Zn 53 (4 O) 3.89 0.00 0.08"]}, "initial-state_shifts_in_r²SCAN_of_the_cell's_89_O": {"mean_change_from_the_perfect_film_of_the_14_within_4_Å_eV": 0.1, "greatest_eV": {"here": 0.87, "at_the_same_sites_in_the_perfect_film": 0.72}, "number_over_+0.8_eV": {"here": 1, "at_the_same_sites_in_the_perfect_film": 0}}, "mean_seconds_for_one_hole_on_16_vCPUs,_with_the_last_two_starting_from_r²SCAN's_orbitals": {"the start in PBEsol": 245, "r²SCAN": 421, "LAK": 448, "HSE06": 2255}, "run_times": ["r²SCAN ground state, with core levels and field gradients, in VASP, 2 runs (162 to 163 atoms): 559 to 1,016 s each on 16 vCPUs (AMD EPYC).", "single points with a core hole in r²SCAN, then LAK, then HSE06, in VASP, 3 runs (163 atoms): 2,935 to 4,112 s each on 16 vCPUs (AMD EPYC, Intel Xeon).", "LAK ground state, with core levels and field gradients, in VASP (163 atoms): 774 s on 16 vCPUs (AMD EPYC).", "HSE06 ground state, with core levels and field gradients, in VASP (163 atoms): 2,759 s on 16 vCPUs (Intel Xeon)."]}